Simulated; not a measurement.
{"formula": "PdP2", "space_group": "C2/c", "property": "orbital make-up of the electronic states", "method": {"name": "r²SCAN, with Löwdin's projections of the states", "program": "our DFT code", "known_error": "In our tests on 61 crystals, our DFT code and VASP agreed within 0.05 eV on a centre and 1 point on a share nine times in ten, but another choice of orbitals often changes a share by 10 to 60% of itself, and typically moves a centre by 0.1 eV, or by 0.3 for an early metal's d and 0.7 for a metal's p."}, "notes": ["Our DFT code projects the states on free atoms' orbitals, made orthogonal by Löwdin's method, and our own script averages over energy, so counts and shares are approximate.", "A shell's centre is the mean energy of the middle 80% of its filled states, over all its element's atoms, and its marks are the means around their 10% and 90% points. Its count includes its share of the bonds, so a formally empty shell has one too.", "Energies are from the valence-band top, and states are counted down to −12 eV, or −17 for P 3p. A shell may have gaps between its marks, so its centre is a mean and needn't be a level. Weight in a distant band can pull a mark far out, and the centre too.", "The shares of the highest filled and the lowest empty state are means over any states that are degenerate with them. Those within 0.3 eV can differ, since a flatter band nearby can outweigh that state.", "The rest of the states lies in shells that aren't named, such as most elements' outer s, or in no orbital, as between the atoms. At the lowest empty state it is so large that the named shells are a poor description. Most metals' empty p shells aren't projected on, so their neighbours' counts and shares take in part of that weight."], "structure": {"cell": {"a": 6.895, "b": 5.864, "c": 5.887, "beta": 121.67}, "sites": [["Pd", "4c", 0.25, 0.25, 0], ["P", "8f", 0.1862, 0.1241, 0.334]], "relaxed_in": "r²SCAN", "starting_structure": "a calculated one from the Materials Project"}, "values": {"filled_shells": {"Pd 4d": {"electrons_per_atom": 9.1, "centre_eV": -3.44, "lower_mark_eV": -5.8, "upper_mark_eV": -1.8}, "P 3p": {"electrons_per_atom": 3.4, "centre_eV": -4.29, "lower_mark_eV": -9.1, "upper_mark_eV": -1.2}}, "shares_within_0.3_eV_of_the_valence_band_top_percent": {"P 3p": 44, "Pd 4d": 43, "the rest": 13}, "shares_within_0.3_eV_of_the_conduction_band_bottom_percent": {"P 3p": 44, "Pd 4d": 22, "the rest": 34}, "shares_of_the_highest_filled_state_percent": {"P 3p": 45, "Pd 4d": 44, "the rest": 11}, "shares_of_the_lowest_empty_state_percent": {"P 3p": 52, "Pd 4d": 7, "the rest": 41}}, "ground_state": {"method": "r²SCAN", "program": "our DFT code", "energy_above_hull_meV_per_atom": 0, "magnetic_order": "none"}, "notes_on_the_results": {"notes": ["The remaining notes are on the crystal's structure and ground state.", "At its size, the gap in r²SCAN is typically 20 to 40% too narrow, by our tests, and can be under half the real one."]}, "run_times": {"this_property": ["Our DFT code, r²SCAN single point with density of states (6 atoms, 7×7×7 k-mesh, 14×14×14 k-mesh for the density of states): 16 s on 16 vCPUs (Intel Xeon)."]}}